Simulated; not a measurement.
{"formula": "CoAs2Te2O10", "space_group": "P-1", "property": "band gap and magnetic moments under pressure", "method": {"name": "r²SCAN+U (U = 2.3 eV on Co), from cells of slightly less and more volume with the shape and atoms relaxed, at 0 K", "program": "dft", "known_error": "In our tests of r²SCAN on nine mostly stiff crystals without moments, the gap's dE/d ln V was on average 1.0 eV from the measured one and its dE/dP 7 meV per GPa, though a soft crystal's error per GPa can be many times that, and those tests say nothing of a magnet's slopes."}, "notes": ["The slopes leave out spin–orbit coupling, which can change them.", "The remaining notes are on the crystal's structure and ground state.", "In our tests on oxides, the gap in r²SCAN with a U missed measured ones by 0.5 eV on average, and was about as often too wide as too narrow.", "r²SCAN+U can choose the wrong magnetic order, or give one to a crystal that really has none."], "caution": "Some of these results are doubtful; see the notes after them.", "values": {"gap_slope_with_pressure_meV_per_GPa": 0.5, "gap_slope_with_log_volume_eV": -0.06, "least_direct_gap_slope_with_log_volume_eV": null, "log_moment_slope_with_log_volume": 0.0, "hydrostatic_bulk_modulus_GPa": 118}, "structure": {"cell": {"a": 4.759, "b": 6.27, "c": 6.301, "alpha": 88.6, "beta": 68.58, "gamma": 74.76}, "sites": [["Co", "1a", 0, 0, 0], ["As", "2i", 0.3369, 0.8881, 0.3994], ["Te", "2i", 0.262, 0.4106, 0.1947], ["O", "2i", 0.0144, 0.0299, 0.3116], ["O", "2i", 0.2645, 0.62, 0.4171], ["O", "2i", 0.2899, 0.6508, 0.9597], ["O", "2i", 0.358, 0.1673, 0.8693], ["O", "2i", 0.4067, 0.1727, 0.4303]], "relaxed_in": "r²SCAN+U (U = 2.3 eV on Co)", "starting_structure": "a calculated one from the Open Quantum Materials Database"}, "ground_state": {"method": "r²SCAN+U", "program": "dft", "energy_above_hull_meV_per_atom": 62, "band_gap_eV": 2.75, "band_gap_with_spin_orbit_eV": 2.72, "magnetic_order": "antiferromagnetic"}, "notes_on_the_results": {"notes": ["With 2% less and more volume (steps of 0.02 in ln V), and the shape and atoms relaxed, in the same magnetic order, the pressure changes by +2.49 and −2.22 GPa, which is a bulk modulus of 118 GPa. Each 1% of volume changes a by 0.32%, b by 0.33% and c by 0.29%, and the angles too.", "The r²SCAN+U gap changes by −2 meV when squeezed and by −4 meV when stretched, so dE/d ln V is −0.06 eV and dE/dP is 0.5 meV per GPa. The two sides differ, so that slope is rough.", "The least direct gap changes by +3 meV when squeezed and by −14 meV when stretched. Those make no single slope. The squeezed side alone gives a dE/d ln V of −0.15 eV and the stretched side −0.68, and neither counts as a result.", "The integral of the spin density's size, which is 0.20 μB per atom, changes by 0.00% when squeezed and by 0.00% when stretched, so d ln m/d ln V is 0.00.", "A slope of under 1 eV in the volume is within the method's error, so even its sign is unsure."]}, "run_times": {"this_property": ["r²SCAN+U relaxation in a fixed cell, 11 runs (30 atoms, 128 k-points, spin-polarised): from 2.4 min (4 steps) to 7.6 min (6 steps) on 16 vCPUs (Intel Xeon), summing to 49 min.", "r²SCAN+U single point with band energies, 3 runs (30 atoms, 128 k-points, bands at 67 k-points, spin-polarised): 82 to 96 s each on 16 vCPUs (Intel Xeon), summing to 4.5 min.", "Together these used 14 vCPU-hours."]}}